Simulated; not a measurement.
{"property": "migration barrier of a dopant or an impurity", "host": "TiN", "host_structure": "rock-salt", "guest": "Ga", "defect": "Ga on a site of Ti, paired with a vacancy of Ti", "definition": "The highest point of the lowest path that was found on which the guest can travel without end in at least one direction, counted from the defect's lowest form (a form is a relaxed local minimum). As for diffusion in equilibrium, the path needn't pass through that form, though a guest that starts there has to get out of it first. Only paths on which the vacancy stays within 4.3 Å of the guest's site count, so the path has any way that the vacancy needs round the guest as well as their exchange. At most one host atom may be on a site of another element, and it has to stay near the guest. It leaves out the energy to form the vacancy.", "method": "Plane-wave PAW DFT in our DFT code, on the host's r²SCAN lattice, with the supercell fixed and all atoms free. Forms were relaxed from many starts and joined by climbing-image elastic bands, in r²SCAN at 420 eV, in 128 sites with 2×2×2 k-points. In all it took 9 relaxations and 12 bands in r²SCAN. r²SCAN's barrier is from single points on the deciding structures, at 520 eV with 4×4×4 k-points. It has no spin polarisation. There is no zero-point, thermal, spin–orbit or added dispersion term.", "known_errors": "r²SCAN missed 10 measured activation energies of solutes in Cu and Al by 0.23 eV on average (at worst 0.56 too low). No other host was checked. The search can miss a lower form or path. A second one, with other random starts and twice the effort, moved 3 of 97 barriers by over 0.1 eV. VASP, on the same structures, came within 0.02 eV of 18 r²SCAN barriers of closed-shell defects in hosts with a gap, on average, and 0.11 at worst.", "doubts": ["Some of these results are doubtful; see the notes after them."], "migration_barrier_eV": {"r2SCAN": 3.76}, "r2SCAN_barrier_is_for_travel": "in all three dimensions", "highest_hop_in_which_the_guest_moves": {"top_over_the_lowest_form_eV": {"r2SCAN": 1.5}, "top_over_its_own_lower_end_in_r2SCAN_as_relaxed_eV": 1.35}, "directions": {"about": "These are r²SCAN's as relaxed, and those by extent count from form A. Directions and planes are in the conventional cell, and stand for their equivalents, which together may span more dimensions than one path does. All but the lowest had a lighter search, and so are upper bounds.", "r2SCAN_barriers_by_extent_of_travel_eV": {"in all three dimensions": 3.76}}, "path": {"about": "Structures and energies here are r²SCAN's as relaxed, before the final single points, and energies count from form A. A letter stands for all of a form's copies by symmetry, and a hop may be taken either way. Up to five of the lowest forms are listed, with those on the path. Other atoms than those named may lie well off their sites.", "forms": {"A": {"r2SCAN_energy_eV": 0.0, "is": "Ga on a site of Ti, with a site of Ti empty 4.2 Å from its own. Nearest to the guest are 6 N at 2.01 to 2.11 Å."}, "B": {"r2SCAN_energy_eV": 0.15, "is": "Ga on a site of Ti, with a site of Ti empty 3.0 Å from its own. Nearest to the guest are 6 N at 2.01 to 2.22 Å."}, "C": {"r2SCAN_energy_eV": 5.03, "is": "Ga between the sites, which leaves two sites empty, 3.0 Å apart. Nearest to the guest are 2 N at 1.94 to 1.97 Å and 1 N at 2.40 Å."}, "D": {"r2SCAN_energy_eV": 5.07, "is": "Ga on a site of Ti, with a site of Ti empty 4.2 Å from its own. Nearest to the guest are 5 N at 2.09 to 2.25 Å."}}, "hops": [{"hop": 1, "between": ["B", "B"], "largest_moves": "Ti by 2.9 Å", "r2SCAN_energies_along_it_eV": [0.15, 0.65, 2.05, 3.38, 3.76, 3.38, 2.05, 0.65, 0.15], "is_the_highest": true}, {"hop": 2, "between": ["B", "B"], "largest_moves": "Ga by 2.6 Å", "r2SCAN_energies_along_it_eV": [0.15, 0.42, 1.17, 1.5, 1.28, 0.78, 0.33, 0.16]}], "a_sequence_of_hops_that_repeats": [1, 2], "at_the_highest_saddle": "Nearest to the guest are 5 N at 1.94 to 2.18 Å.", "r2SCAN_top_of_the_lowest_path_found_that_passes_through_A_as_relaxed_eV": 3.84}, "r2SCAN_as_relaxed_by_sites_in_the_supercell_eV": {"128": 3.76}, "structures": {"about": "The cells are the host's r²SCAN ones. The atoms are those within 4.5 Å of the guest, in Å from it, as r²SCAN relaxed them. The saddle needn't lie beside the lowest form.", "space_group": "Fm-3m (225)", "conventional_cell_ang": [[4.233, 0.0, 0.0], [0.0, 4.233, 0.0], [0.0, 0.0, 4.233]], "supercell_ang": [[0.0, 8.465, 8.465], [8.465, 0.0, 8.465], [8.465, 8.465, 0.0]], "lowest_form": ["Ga 0.00 0.00 0.00", "N 0.00 0.00 2.01", "N 0.00 0.00 -2.08", "N 2.11 0.00 -0.01", "N 0.00 2.11 -0.01", "N 0.00 -2.11 -0.01", "N -2.11 0.00 -0.01", "Ti 2.12 -2.12 -0.01", "Ti -2.12 2.13 -0.01", "Ti -2.12 -2.12 0.00", "Ti 2.13 2.13 -0.01", "Ti 0.00 2.08 2.18", "Ti 2.08 0.00 2.18", "Ti 0.00 2.13 -2.13", "Ti 2.13 0.00 -2.13", "Ti 0.00 -2.08 2.18", "Ti 0.00 -2.13 -2.13", "Ti -2.08 0.00 2.18", "Ti -2.13 0.00 -2.13", "N 2.11 -2.12 2.12", "N -2.12 2.11 2.12", "N 2.11 2.11 2.12", "N -2.12 -2.12 2.12", "N -2.12 -2.12 -2.12", "N 2.12 2.12 -2.12", "N 2.12 -2.12 -2.12", "N -2.12 2.12 -2.12", "Ti 4.26 0.00 0.00", "Ti 0.00 4.26 -0.01", "Ti 0.00 -4.26 0.00", "Ti -4.26 0.00 0.00", "Ti 0.00 0.00 -4.27"], "highest_saddle": ["Ga 0.00 0.00 0.00", "N 0.13 -1.93 0.13", "N -1.99 0.21 0.13", "N 0.13 0.21 -1.99", "N 2.15 0.26 0.21", "N 0.21 0.26 2.15", "N -0.07 2.43 -0.07", "Ti 1.16 1.81 1.16", "Ti 0.14 -1.96 -2.04", "Ti -2.04 -1.96 0.14", "Ti -2.02 0.23 -2.02", "Ti 2.29 -1.91 0.14", "Ti 0.14 -1.91 2.29", "Ti -1.98 0.27 2.27", "Ti 2.27 0.27 -1.98", "Ti 0.17 2.37 -2.04", "Ti -2.04 2.37 0.17", "Ti 2.39 0.07 2.39", "N -1.98 -1.92 -1.98", "N -1.97 -1.89 2.25", "N 2.25 -1.89 -1.97", "N -2.00 2.34 -2.00", "N 2.27 -1.95 2.27", "N 2.25 2.33 -2.04", "N -2.04 2.33 2.25", "Ti 0.14 -4.04 0.14", "Ti 0.14 0.22 -4.12", "Ti -4.12 0.22 0.14", "N 2.43 2.35 2.43", "Ti 0.14 0.28 4.38", "Ti 4.38 0.28 0.14", "Ti 0.16 4.48 0.16", "N -1.99 -4.03 0.14", "N 0.14 -4.03 -1.99"]}, "notes_on_the_results": {"doubts": ["The lowest form has the vacancy as far from the guest as the definition allows, so they may repel, and be kept together only by the definition. r²SCAN's barrier counts from a separation of 4.2 Å, and leaves out any work to bring the vacancy there."]}, "warnings_in_any_run_including_those_set_aside": {"cutoff_below_recommended": "The cutoff of 420 eV is below the recommended 500 eV.", "neb_end_point": "The last end point has a residual force of 0.0619 eV/Å, so the barrier from this end point is underestimated."}, "run_times": ["a stretch of the search, which is many r²SCAN relaxations and elastic bands, in our DFT code, 2 runs (127 atoms): 1,287 to 6,416 s each on 16 vCPUs (AMD EPYC).", "r²SCAN single point, at the higher cutoff and on the finer mesh, in our DFT code, 5 runs (127 atoms): 322 to 486 s each on 16 vCPUs (AMD EPYC)."]}